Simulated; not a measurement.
{"formula": "Sr5Ta4O15", "space_group": "P-3m1", "property": "infrared spectrum", "method": {"name": "r²SCAN, from the harmonic vibrations at Γ and the Born charges", "program": "dft", "known_error": "In our tests of r²SCAN on 200 measured infrared and Raman lines of 41 crystals, half of the frequencies were within 1.6% and nine in ten within 7%, soft ones worst, but no intensity was compared with a measurement."}, "notes": ["By symmetry, the optical modes are 8A1g + 10Eg, seen in Raman spectra alone; 10A2u + 13Eu, seen in infrared spectra alone; and 3A1u + 2A2g, seen in neither.", "The lines are at their harmonic, transverse frequencies, and a negative one is imaginary. Stability away from Γ wasn't calculated. Only some are described one by one, mostly the strongest. Intensities are areas, averaged over directions and for a mole of the formula as it's written. A relative one has the largest as 100, and is null where symmetry forbids the line. Brackets give the direction of the field that is absorbed. Only the main shares of the kinetic energy are given. A line with no motion named may still stretch bonds.", "The values leave out spin–orbit coupling.", "The remaining notes are on the crystal's structure and ground state.", "In a wide-gap oxide of Ti, V, Nb, Ta, Mo or W, the gap in r²SCAN is typically 0 to 15% below the measured edge of absorption, by our tests.", "With spin–orbit coupling a gap in r²SCAN is usually too narrow, so it needn't be nearer the real one than the gap without."], "caution": "Some of these results are doubtful; see the notes after them.", "values": {"infrared_active_lines": 23, "strongest_line_cm-1": null, "as_calculated_for_the_unstable_structure": {"strongest_line_cm-1": 202, "its_intensity_km_per_mol": 5011, "total_intensity_km_per_mol": 27810, "highest_polar_longitudinal_frequency_cm-1": 901, "lines": [{"frequency_cm-1": -119, "symmetry": "A2g", "relative_intensity": null, "raman_active": false, "kinetic_energy": "O 100%"}, {"frequency_cm-1": -103, "symmetry": "A1u", "relative_intensity": null, "raman_active": false, "kinetic_energy": "O 100%"}, {"frequency_cm-1": 110, "symmetry": "Eu (⊥ c)", "relative_intensity": 44, "raman_active": false, "kinetic_energy": "Sr 77%, O 17%"}, {"frequency_cm-1": 202, "symmetry": "Eu (⊥ c)", "relative_intensity": 100, "raman_active": false, "kinetic_energy": "Ta 48%, O 45%"}, {"frequency_cm-1": 294, "symmetry": "A2u (∥ c)", "relative_intensity": 61, "raman_active": false, "kinetic_energy": "O 76%, Ta 19%"}, {"frequency_cm-1": 580, "symmetry": "Eu (⊥ c)", "relative_intensity": 89, "raman_active": false, "kinetic_energy": "O 100%", "motion": "stretches Ta–O"}, {"frequency_cm-1": 618, "symmetry": "Eu (⊥ c)", "relative_intensity": 41, "raman_active": false, "kinetic_energy": "O 99%", "motion": "stretches Ta–O"}, {"frequency_cm-1": 642, "symmetry": "A2u (∥ c)", "relative_intensity": 69, "raman_active": false, "kinetic_energy": "O 96%", "motion": "stretches Ta–O"}, {"frequency_cm-1": 705, "symmetry": "Eu (⊥ c)", "relative_intensity": 42, "raman_active": false, "kinetic_energy": "O 92%", "motion": "stretches Ta–O"}, {"frequency_cm-1": 900, "symmetry": "A2u (∥ c)", "relative_intensity": 0, "raman_active": false, "kinetic_energy": "O 100%", "motion": "stretches Ta–O"}], "all_absorbing_lines_cm-1": [-71, 61, 95, 110, 113, 115, 147, 148, 191, 202, 228, 270, 294, 367, 424, 428, 431, 580, 618, 642, 705, 863, 900], "their_relative_intensities": [3, 32, 9, 44, 0, 6, 4, 5, 4, 100, 41, 0, 61, 1, 2, 0, 1, 89, 41, 69, 42, 1, 0]}}, "structure": {"cell": {"a": 5.661, "c": 11.536}, "sites": [["Sr", "1a", 0, 0, 0], ["Sr", "2d", "1/3", "2/3", 0.2219], ["Sr", "2d", "1/3", "2/3", 0.5599], ["Ta", "2c", 0, 0, 0.318], ["Ta", "2d", "1/3", "2/3", 0.8952], ["O", "3e", 0.5, 0, 0], ["O", "6i", 0.1651, 0.8349, 0.8073], ["O", "6i", 0.1687, 0.8313, 0.3909]], "relaxed_in": "r²SCAN", "starting_structure": "a calculated one from the Materials Project"}, "ground_state": {"method": "r²SCAN", "program": "dft", "energy_above_hull_meV_per_atom": 14, "magnetic_order": "none"}, "notes_on_the_results": {"notes": ["The second strongest line, at 580 cm⁻¹, is 89% as strong as the strongest, so a small error could make them change places. No line or strength counts as a value, since the structure is unstable.", "The Born charges, as means over directions and each element's atoms, are 2.65 for Sr, 6.44 for Ta and −2.60 for O.", "An imaginary frequency means that in r²SCAN the crystal would distort along that vibration. Moving the atoms along the vibration at 119i cm⁻¹ would lower the space group to P-3.", "The remaining notes are on the crystal's structure and ground state.", "The crystal lies 14 meV per atom above another structure of this formula, one from the Materials Project in space group P-3c1."]}, "run_times": {"this_property": ["r²SCAN DFPT Γ-point phonons, permittivity and Born charges with their ground state (24 atoms, 36 k-points, 48-point k-mesh for the field's response in a reduced basis): 6.6 min on 16 vCPUs (AMD EPYC)."]}}